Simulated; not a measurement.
{"formula": "CuAlGeS4", "space_group": "I-4", "property": "point defect", "of": {"defect": "Cr on Cu's site"}, "method": {"name": "DD-RSH-CAM supercell at one k-point, with the atoms held where r²SCAN left them after a search in PBEsol, and corrected for its size", "program": "VASP 6.6.1, with our DFT code for the band gap and the permittivities, and pydefect 0.10.1 for the correction", "known_error": "Only four levels of V to Ni in semiconductors were checked, which were 0.5 eV from measured ones on average and up to 1.2."}, "notes": ["Charges from +5 to −3 were calculated, in a supercell of 56 atoms whose images lie 10.7 Å apart. There, at one mean-value k-point, away from Γ, VASP relaxed 52 defect structures with PBEsol, and then, with r²SCAN, the best at each charge that the defect held. A relaxation stops, often at its first step in the second functional, once it is predicted to gain under 4 meV more in the first or 8 meV in the second, and that gain is counted. One that runs out of steps may have up to 50 meV left. The size correction (after Kumagai and Oba) uses a static permittivity of 7.8 to 9.2 by axis.", "Only the nearest neighbours are listed, so longer bonds may be left out.", "The remaining notes are on the crystal's structure and ground state.", "r²SCAN puts Cu's and Ag's filled d levels too high, so such a compound's gap is typically 0.6 to 1.1 eV too narrow, and can close."], "caution": "Some of these results are doubtful; see the notes after them.", "structure": {"cell": {"a": 5.338, "c": 10.031}, "sites": [["Cu", "2a", 0, 0, 0], ["Al", "2b", 0, 0, 0.5], ["Ge", "2c", 0, 0.5, 0.25], ["S", "8g", 0.2452, 0.2498, 0.3719]], "relaxed_in": "r²SCAN", "starting_structure": "a calculated one, made by putting other elements into a structure from the Materials Project or the Crystallography Open Database and relaxing it with the learned potential PET-OMat"}, "values": {"host_band_gap_eV": 3.67, "stable_charges": null, "transition_levels": [{"charges": "+5/+1", "above_valence_band_eV": null, "below_conduction_band_eV": null}, {"charges": "+1/0", "above_valence_band_eV": null, "below_conduction_band_eV": null}, {"charges": "0/-1", "above_valence_band_eV": null, "below_conduction_band_eV": null}]}, "ground_state": {"method": "r²SCAN", "program": "our DFT code", "energy_above_hull_meV_per_atom": 0, "magnetic_order": "none"}, "notes_on_the_results": {"notes": ["VASP then ran DD-RSH-CAM on eight of the defect's structures and on the perfect cell, with the atoms held. Those are the states that were stable in r²SCAN or might become so, with any other spin that lay lowest in PBEsol but that neither of the two could hold, and the hybrid hasn't tested any other charge. The valence-band top is the perfect cell's highest level, moved by r²SCAN's step from its k-point to the true top, and the gap of 3.7 eV is DD-RSH-CAM's by our DFT code. DD-RSH-CAM's share of exact exchange falls from 100% at short range to 16% at long range, which is the inverse of the crystal's electronic permittivity, and is half way between at 0.4 Å. In our tests DD-RSH-CAM gives Cu₂O its measured gap, but makes those of CuCl, CuBr and CuI 0.5 to 0.8 eV too wide.", "The study in r²SCAN has these doubts. At a charge of −3, but for the move of the conduction-band bottom to HSE06's, electrons are bound hardly more deeply than in the perfect crystal, if at all, and may lie on the host. So that charge isn't counted. Whether a charge more negative than −1 is stable isn't known, since that turns on an energy that this method can't give. The hybrid ran only on its structures, so a level beside a charge of −3 isn't settled here either.", "As the Fermi level rises through the gap, the defect's charge seems to go from +5 to +1, then 0, then −1. (+5/+1) isn't settled: at a charge of +4, a further electron may well be held like the one before it, but this method can't show by how much. Whatever that state's energy, the charges +5 and +3 cross 1.66 eV above the valence-band top and 2.01 eV below the conduction-band bottom. The charge of +1 may not be stable at all, since the state at a charge of +4 may lie lower. (+1/0) isn't settled, and came out 2.23 eV above the valence-band top and 1.45 eV below the conduction-band bottom. (0/−1) isn't settled, and came out 3.55 eV above the valence-band top and 0.13 eV below the conduction-band bottom.", "Counting from the valence-band top, the study from r²SCAN's energies, in HSE06's gap of 3.0 eV, has (+1/0) at 1.40 eV; (0/−1) at 2.79 eV; (−1/−3) at 2.96 eV. That puts (+1/0) 1.58 eV, (0/−1) 0.18 eV and (−1/−3) 0.02 eV below HSE06's conduction-band bottom. Not all of that study's levels are settled.", "At a charge of +1, with four unpaired electrons and 96% of the atoms' spin on one Cr, it has 4 S at 2.38 Å, where Cu had 4 S at 2.30 Å. At a charge of +5, with four unpaired electrons and 46% of the atoms' spin on one Cr, it has 4 S at 2.26 Å, where Cu had 4 S at 2.30 Å. At a charge of 0, with five unpaired electrons and 93% of the atoms' spin on one Cr, it has 4 S at 2.41 Å, where Cu had 4 S at 2.30 Å. At a charge of −1, with four unpaired electrons and 82% of the atoms' spin on one Cr, it has 4 S at 2.36 to 2.42 Å, where Cu had 4 S at 2.30 Å.", "At a charge of +5, DD-RSH-CAM leaves a force of 2.0 eV/Å, net of any in the perfect cell, on an atom, so that state might gain up to some tenths of an eV by relaxing.", "Where Cr has a partly filled d or f shell, its levels are less sure, since its structures and spins come from semilocal functionals, and a hybrid too can misplace such a shell. At a charge of +5 the host's own atoms have taken moments in the hybrid, which the runs without spin lack. That can make it far too stable, so these levels and energies can't be trusted. At a charge of +5 the correction for the cell's size is 1.4 eV. It takes the charge as a point, and hasn't been tested here at so high a charge, so what rests on that state is less sure than usual.", "These further numbers aren't settled. By DD-RSH-CAM's own states, at +5, +3, +2, +1, 0, −1, −2 and −3, (+5/+1) lies 0.99 eV above the valence-band top."]}, "run_times": {"this_property": ["Our DFT code, r²SCAN DFPT permittivity and Born charges with their ground state (7 atoms, 5×5×5 k-mesh, further k-points of its own for the field's response): 15 s on 16 vCPUs (AMD EPYC).", "Our DFT code, RPA@r²SCAN dielectric matrix at one q-point with its ground state (7 atoms, 4 k-points, 1,283 empty bands, 150 eV screening cutoff): 11 s on 16 vCPUs (AMD EPYC).", "Our DFT code, DD-RSH-CAM single point (7 atoms, 75 k-points): 20 s on 16 vCPUs (Intel Xeon).", "Our DFT code, DD-RSH-CAM's screened stand-in single point with band energies (7 atoms, 75 k-points, bands at 5 k-points): 95 s on 16 vCPUs (Intel Xeon).", "Our DFT code, r²SCAN single point (7 atoms, 75 k-points): 5 s on 4 vCPUs (AMD EPYC).", "Our DFT code, HSE06 single point with band energies (7 atoms, 75 k-points, bands at 5 k-points): 46 s on 16 vCPUs (AMD EPYC).", "Our DFT code, r²SCAN single point with band energies (7 atoms, 128 k-points, bands at 4 k-points): 8 s on 4 vCPUs (Intel Xeon).", "Our DFT code, r²SCAN DFPT Γ-point phonons, permittivity and Born charges with their ground state (7 atoms, 5×5×5 k-mesh, further k-points of its own for the field's response): 20 s on 16 vCPUs (AMD EPYC).", "pydefect, finite-size charge corrections, 64 runs: 1 to 3 s each on 4 vCPUs (AMD EPYC), summing to 2.3 min.", "Its runs, timed or not, include those on the perfect crystal, and the semilocal search for the defect's structures."]}}